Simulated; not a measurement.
{"formula": "ZnSO4·7H2O", "space_group": "P2_12_12_1", "property": "relaxed structure and ground state", "method": {"name": "PBE+D3", "program": "dft", "in_general": "The crystal is relaxed with density functional theory in a plane-wave PAW code, using PBE+D3, with spin. That is PBE, a GGA functional, with the D3(BJ) correction for dispersion forces. DFT starts from a learned potential's guess (PET-MAD or PET-OMat) where that lies near the starting structure, and from the starting structure too where the guess goes far. A few collinear magnetic orders are tried wherever a moment survives, and the relaxation keeps the starting symmetry unless such an order lowers it. All this is at 0 K, for perfectly ordered crystals, without zero-point energy, spin–orbit coupling or a Hubbard U."}, "values": {"volume_Å3_per_atom": 8.83, "density_g_per_cm3": 2.0, "formation_energy_eV_per_atom": -1.161, "band_gap_eV": 4.96, "least_direct_gap_eV": 4.96, "magnetic_order": "none"}, "structure": {"cell": {"a": 6.69, "b": 11.852, "c": 12.027}, "sites": [["Zn", "4a", 0.0387, 0.083, 0.3947], ["H", "4a", -0.0179, 0.5143, 0.3676], ["H", "4a", 0.0174, 0.897, 0.5269], ["H", "4a", 0.0275, 0.6379, 0.887], ["H", "4a", 0.0476, 0.5648, 0.4833], ["H", "4a", 0.1004, 0.2682, 0.2754], ["H", "4a", 0.1351, 0.7664, 0.1995], ["H", "4a", 0.0924, 0.9046, -0.0047], ["H", "4a", 0.2297, 0.5836, 0.9386], ["H", "4a", 0.1658, 0.7784, 0.9632], ["H", "4a", 0.1987, 0.88, 0.4448], ["H", "4a", 0.1857, 0.4208, 0.7264], ["H", "4a", 0.1979, 0.9197, 0.721], ["H", "4a", 0.2419, 0.5445, 0.6821], ["H", "4a", 0.2565, 0.9528, 0.2449], ["S", "4a", 0.001, 0.2211, 0.8246], ["O", "4a", -0.0026, 0.2445, 0.3299], ["O", "4a", 0.0154, 0.3477, 0.826], ["O", "4a", 0.0611, 0.4975, 0.4355], ["O", "4a", 0.0712, 0.1743, 0.9323], ["O", "4a", 0.0674, 0.9185, 0.4529], ["O", "4a", 0.1114, 0.6327, 0.9545], ["O", "4a", 0.1308, 0.1765, 0.731], ["O", "4a", 0.2093, 0.6858, 0.6961], ["O", "4a", 0.191, 0.0282, 0.2407], ["O", "4a", 0.1891, 0.8597, 0.9507], ["O", "4a", 0.2414, 0.5376, 0.1683]], "relaxed_in": "PBE+D3", "starting_structure": "a measured one from the Crystallography Open Database", "before_relaxation": {"space_group": "P2_12_12_1", "cell": {"a": 6.772, "b": 11.728, "c": 11.973}, "sites": [["Zn", "4a", 0.0399, 0.0777, 0.3939], ["H", "4a", 0.015, 0.518, 0.374], ["H", "4a", 0.026, 0.885, 0.496], ["H", "4a", 0.038, 0.631, 0.903], ["H", "4a", 0.06, 0.568, 0.475], ["H", "4a", 0.085, 0.254, 0.271], ["H", "4a", 0.092, 0.754, 0.193], ["H", "4a", 0.122, 0.904, 0.005], ["H", "4a", 0.176, 0.585, 0.945], ["H", "4a", 0.186, 0.81, 0.965], ["H", "4a", 0.197, 0.871, 0.432], ["H", "4a", 0.21, 0.436, 0.714], ["H", "4a", 0.216, 0.912, 0.724], ["H", "4a", 0.238, 0.542, 0.695], ["H", "4a", 0.246, 0.964, 0.25], ["S", "4a", 0.0092, 0.2266, 0.817], ["O", "4a", 0.0047, 0.2392, 0.3293], ["O", "4a", 0.0171, 0.3511, 0.814], ["O", "4a", 0.0657, 0.5097, 0.4376], ["O", "4a", 0.0737, 0.1851, 0.9247], ["O", "4a", 0.0737, 0.9147, 0.4512], ["O", "4a", 0.1091, 0.627, 0.96], ["O", "4a", 0.1369, 0.1803, 0.7287], ["O", "4a", 0.1924, 0.6886, 0.7047], ["O", "4a", 0.1939, 0.0288, 0.2485], ["O", "4a", 0.2032, 0.8642, 0.964], ["O", "4a", 0.2269, 0.5318, 0.1726]]}}, "measured": ["The calculation began from the structure of COD 9017540 (Anderson et al., Mineralogical Magazine, 2005)."], "notes_on_the_results": {"notes": ["Relaxed ZnSO₄·7H₂O: space group P2_12_12_1, 108 atoms in the primitive cell, 8.83 Å³ per atom, 2.00 g/cm³", "Neighbours: Zn has 6 O at 2.06 to 2.21 Å [ZnO₆ octahedron, angles 86 to 97°]. H1, H2, H3, H4, H9, H11 and H12 have 1 O at 0.98 to 1.00 Å, and face 1 O at 1.75 to 1.88 Å (O–H···O 159 to 172°). H5, H6, H7, H8, H10, H13 and H14 have 1 O at 0.99 to 1.00 Å, and face 1 O at 1.67 to 1.75 Å (O–H···O 169 to 176°). S has 4 O at 1.48 to 1.52 Å. O1, O5, O6, O9, O10 and O11 have 2 H at 0.98 to 1.00 Å (104 to 110° apart) and 1 Zn at 2.06 to 2.21 Å. O2, O4, O7 and O8 have 1 S at 1.48 to 1.52 Å. O3 has 2 H at 0.99 Å (106° apart).", "The strongest bonds, judged by their lengths, form separate ZnO₆H₁₂, SO₄ and H₂O groups, and the shortest contact between those is H–O at 1.67 Å. Between atoms other than H it is O–O at 2.67 Å.", "DFT ends in this structure both from the starting structure and from a learned potential's guess.", "Formation energy: −1.161 eV per atom, from hcp Zn (space group P6_3/mmc), H₂ molecules, orthorhombic S₈ (space group Fddd) and O₂ molecules.", "Magnetism: no moments survive from a start with parallel spins.", "Band gap (PBE+D3): 4.96 eV, direct, at Γ."]}, "run_times": {"this_calculation": ["The learned potential PET-MAD, first guess at the structure, which DFT may not use (108 atoms): 69 s on 4 vCPUs (Intel Xeon).", "PBE+D3 single point, 2 runs (108 atoms, 12 k-points, spin-polarised): 20 to 30 s each on 16 vCPUs.", "PBE+D3 relaxation, 3 runs (108 atoms): from 27 s (12 k-points, 9 steps) to 35 s (54 k-points, 2 steps) on 16 vCPUs, summing to 90 s.", "PBE+D3 single point with band energies, 2 runs (108 atoms, 12 k-points): 18 s (bands at 4 k-points) and 48 s (bands at 46 k-points) on 16 vCPUs (Intel Xeon).", "s-dftd3, D3 dispersion energies at several volumes (108 atoms): 2 s on 4 vCPUs (Intel Xeon).", "Together these used 60 vCPU-minutes."]}}